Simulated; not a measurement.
{"formula": "TaPtS5", "space_group": "Cmcm", "property": "Seebeck coefficient against doping and temperature", "of": {"carriers": "holes"}, "method": {"name": "Boltzmann equation at a constant relaxation time, on HSE06's bands with spin–orbit coupling, as our own script fitted them to its levels and r²SCAN's", "program": "The DFT code and BoltzTraP2 26.3.1", "known_error": "In our tests on five undoped semimetals at 300 K, it had the wrong sign in two, and missed the measured coefficients by 8 to 79 μV/K, while it gave another, Fe₂VAl, a false gap of about 1 eV. In later tests with the DFT code on ScAs and WSi₂, whose bands overlap by over 1 eV, it had the right signs, and missed their small coefficients by up to 7 μV/K. Our only test on a doped crystal whose bands overlap by over 0.1 eV in r²SCAN was Cu₃SbSe₄, which is really a semiconductor, and there it missed measured coefficients by up to 370 μV/K. Our checks add no k-points between the lines that a note describes, so a value can occasionally be off by several times what they show, above all where many bands cross near an edge, as in a supercell."}, "notes": ["Each mass is that of one parabolic band with as many holes and the same conductivity or Seebeck coefficient. Those are of the holes alone, and count the undoped crystal's own among them.", "While one sign of carrier conducts, the coefficient depends on how the relaxation time changes with energy, and not on its length. The second set of values has scattering in proportion to the density of states, which in doped crystals missed measurements by more, nearly always falling short, and sometimes had the wrong sign. Among undoped semimetals it had the measured sign in CoSi, NbP, NbAs, TaAs and ScAs, but on r²SCAN's bands not in Fe₂VAl.", "Doping only moves the Fermi level in the static crystal's bands, which is crude at 10²¹ per cm³. Phonon drag and polarons are left out, and whether the crystal can be so doped or so heated isn't calculated."], "caution": "Some of these results are doubtful; see the notes after them.", "values": {"net_doping_per_cm3": [1e+18, 1e+19, 1e+20, 1e+21], "seebeck_coefficient_microvolt_per_K": {"300 K": [1, 1, 3, 8], "600 K": [3, 3, 4, 10], "900 K": [3, 4, 4, 10]}, "seebeck_coefficient_with_scattering_by_density_of_states_microvolt_per_K": {"300 K": [-32, -31, -31, -13], "600 K": [-45, -45, -45, -34], "900 K": [-47, -47, -48, -49]}, "seebeck_coefficient_by_axis_microvolt_per_K": {"a": {"300 K": [-2, -2, -2, 0], "600 K": [-4, -4, -3, 1], "900 K": [-4, -4, -4, 1]}, "b": {"300 K": [null, null, null, 52], "600 K": [null, null, null, 83], "900 K": [null, null, null, 102]}, "c": {"300 K": [9, 10, 12, 22], "600 K": [16, 17, 19, 25], "900 K": [17, 17, 18, 23]}}, "conductivity_over_relaxation_time_1e18_per_ohm_m_s": {"300 K": [120, 120, 120, 130], "600 K": [120, 120, 120, 130], "900 K": [120, 120, 120, 130]}, "conductivity_over_relaxation_time_by_axis_1e18_per_ohm_m_s": {"a": {"300 K": [260, 260, 260, 260], "600 K": [260, 260, 260, 260], "900 K": [270, 270, 270, 260]}, "b": {"300 K": [null, null, null, 9.8], "600 K": [null, null, null, 9.7], "900 K": [null, null, null, 9.5]}, "c": {"300 K": [93, 93, 95, 120], "600 K": [99, 99, 100, 120], "900 K": [100, 100, 100, 120]}}, "undoped_seebeck_coefficient_microvolt_per_K": {"300 K": 1, "600 K": 3, "900 K": 3}, "undoped_seebeck_coefficient_with_scattering_by_density_of_states_microvolt_per_K": {"300 K": -32, "600 K": -45, "900 K": -47}, "undoped_seebeck_coefficient_by_axis_microvolt_per_K": {"a": {"300 K": -2, "600 K": -4, "900 K": -4}, "b": {"300 K": null, "600 K": null, "900 K": null}, "c": {"300 K": 9, "600 K": 16, "900 K": 17}}, "undoped_conductivity_over_relaxation_time_1e18_per_ohm_m_s": {"300 K": 120, "600 K": 120, "900 K": 120}, "undoped_conductivity_over_relaxation_time_by_axis_1e18_per_ohm_m_s": {"a": {"300 K": 260, "600 K": 260, "900 K": 270}, "b": {"300 K": null, "600 K": null, "900 K": null}, "c": {"300 K": 93, "600 K": 99, "900 K": 100}}, "undoped_carriers_of_each_sign_per_cm3": {"300 K": 2.7e+21, "600 K": 2.7e+21, "900 K": 2.8e+21}, "fermi_level_below_the_valence_band_top_eV": {"300 K": [0.81, 0.81, 0.82, 0.92], "600 K": [0.8, 0.8, 0.81, 0.91], "900 K": [0.78, 0.79, 0.8, 0.9]}, "conductivity_mass_in_electron_masses": {"300 K": [1.2, 1.2, 1.2, 1.2], "600 K": [1.1, 1.1, 1.1, 1.2], "900 K": [1.1, 1.1, 1.1, 1.2]}, "seebeck_mass_in_electron_masses": {"300 K": [0.57, 0.58, 0.71, 1.4], "600 K": [0.47, 0.48, 0.56, 0.98], "900 K": [0.38, 0.38, 0.42, 0.73]}, "highest_power_factor_over_relaxation_time_1e10_W_per_m_K2_s": {"300 K": 0.93, "600 K": 1.4, "900 K": 1.3}, "doping_at_that_power_factor_per_cm3": {"300 K": 1e+21, "600 K": 1e+21, "900 K": 1e+21}, "seebeck_coefficient_at_that_power_factor_microvolt_per_K": {"300 K": 8, "600 K": 10, "900 K": 10}, "overlap_of_these_bands_eV": 1.79}, "structure": {"cell": {"a": 3.376, "b": 12.066, "c": 13.569}, "sites": [["Pt", "4a", 0, 0, 0], ["Ta", "4c", 0, 0.4964, 0.25], ["S", "4c", 0, 0.846, 0.25], ["S", "8f", 0, 0.1026, 0.1486], ["S", "8f", 0, 0.3941, 0.0801]], "relaxed_in": "r²SCAN+rVV10", "starting_structure": "a calculated one from the Open Quantum Materials Database"}, "ground_state": {"method": "r²SCAN+rVV10", "program": "dft", "energy_above_hull_meV_per_atom": 63, "magnetic_order": "none"}, "notes_on_the_results": {"notes": ["The bands are r²SCAN's, corrected by a fit to HSE06's own levels at 63 k-points. Near the edges the fit misses a point that is left out of it by about 27 meV, on average.", "The bands have an overlap of 1.79 eV, against an overlap of 1.46 eV in r²SCAN with spin–orbit coupling. A narrow gap or an overlap can change much with the method, and these results with it. HSE06 was made self-consistent on a thin k-mesh, which can widen a narrow gap by about 0.05 eV.", "The sums count the calculated bands' states within 1.2 eV of the band edges, with BoltzTraP2's limit on the Fermi function's argument (fd._FD_XMAX) set to 60. For the second set, our script finds the mean squared velocity at each energy in bins of 0.005 meV, on up to eight randomly shifted k-meshes.", "BoltzTraP2 interpolated the bands from 2,761 k-points that symmetry leaves distinct, and misses further points in and around the overlap by about 2 meV. The crystal's lattice planes lie up to 13.6 Å apart, so each k-point near a band edge was put on a line of 16 across the zone, at right angles to those planes. As a check, the sums were repeated with lines of half as many, and with a Fourier series that is smoother from one line to the next, and on a coarser mesh of the interpolated bands, each time with other random shifts. That changes the given tables of Seebeck coefficients and conductivities by 5% or less, with a coefficient's size taken as at least 86 μV/K and at most 500. Any that it changes by over 5%, or doesn't give, is null, as is an axis's coefficient wherever its conductivity is. So is any mass or power factor that rests on one, or itself changes by over 10%, or whose best doping isn't settled. The values along an axis are null wherever it conducts under 2% as well as the best, since the fit's errors of a few meV can exceed the bands' own dispersion along it.", "If the real crystal has a gap, even HSE06 may leave it too narrow or closed, since the structure was relaxed without one, which can move the bonds that set it.", "The undoped crystal's own electrons and holes change the coefficient by 10 μV/K or more up to 10²⁰ per cm³ at 300 K, up to 10²¹ at 600 K and up to 10²¹ at 900 K, and the second set's often at heavier doping and lower temperature too. Those values hang on the overlap, and on giving electrons and holes the same relaxation time.", "The undoped values hang on the overlap, and the coefficient above all on the assumption that electrons and holes have the same relaxation time. At 300, 600 and 900 K the two sets disagree even in its sign, so the bands alone don't settle it.", "The values without an axis are for grains of all orientations side by side. It can conduct under 5% as well along b as it does at best, so the coefficient there is of little use, and a few carriers of the other sign can set it.", "The highest power factor is sought among the dopings of 10¹⁷ to 10²¹ per cm³ that give the coefficient the carriers' own sign, and leave the Fermi level within 0.5 eV of the overlap. At 300, 600 and 900 K it is still rising at one of those limits. At 300, 600 and 900 K its coefficient is under 100 μV/K in size, so the carriers' own conduction of heat would leave a poor thermoelectric."]}, "run_times": {"this_property": ["r²SCAN single point (14 atoms, 48 k-points): 9 s on 4 vCPUs (AMD EPYC).", "r²SCAN single point (14 atoms, 320 k-points): 10 s on 16 vCPUs (AMD EPYC).", "r²SCAN single point with band energies (14 atoms, 225 k-points, bands at 188 k-points): 15 s on 16 vCPUs (AMD EPYC).", "r²SCAN+SOC single point with band energies, 13 runs (14 atoms, 192 k-points): from 11 s (bands at 9 k-points) to 2.0 min (bands at 84 k-points) on 16 vCPUs, summing to 13 min.", "Gaussian-process model of a hybrid's correction to the bands, 5 runs: 1 to 2 s each on 4 vCPUs (Intel Xeon), summing to 8 s.", "HSE06+SOC single point with band energies, 4 runs (14 atoms, 20 k-points, light settings): from 2.0 min (bands at 18 k-points) to 4.3 min (bands at 12 k-points) on 16 vCPUs, summing to 12 min.", "r²SCAN+SOC single point with band energies, 17 runs (14 atoms, 192 k-points, bands at 118 k-points): 45 s to 2.6 min each on 16 vCPUs (Intel Xeon), summing to 25 min.", "BoltzTraP2, band interpolation and Boltzmann transport, 4 runs (14 atoms, 18 bands): from 2.4 min to 4.2 min (both of those: 2,761 irreducible k-points) on 4 vCPUs (AMD EPYC), summing to 12 min.", "Together these used 14 vCPU-hours."]}}